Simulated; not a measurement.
{"formula": "Y(OH)3", "space_group": "R-3", "property": "band gap", "method": {"name": "HSE06, without phonons or spin–orbit coupling, but for the values that name the coupling", "program": "dft"}, "notes": ["HSE06's band edges were sought on its k-mesh, at points where the ground state's bands lie at or near their edges, and where its own levels pointed to a narrower gap. So a place that symmetry doesn't fix is usually taken from those bands, and is only rough.", "Coordinates of k are in the reciprocal axes of the conventional cell."], "values": {"band_gap_eV": 6.71, "gap_type": "indirect", "valence_top_at": "near k = (0.96, 0.04, 0.13)", "conduction_bottom_at": "Γ", "least_direct_gap_eV": 6.85, "least_direct_gap_at": "Γ", "band_gap_with_spin_orbit_eV": 6.71}, "structure": {"cell": {"a": 11.744, "c": 7.251}, "sites": [["Y", "3a", 0, 0, 0], ["Y", "9e", 0.5, 0, 0], ["O", "18f", 0.0016, 0.1658, 0.1672], ["O", "18f", 0.0509, 0.2656, 0.6038], ["H", "18f", 0.0378, 0.7956, 0.9124], ["H", "18f", 0.0919, 0.2271, 0.6813]], "relaxed_in": "r²SCAN", "starting_structure": "a guess, made by putting other elements into another crystal's structure, and relaxing or resizing it with learned potentials"}, "ground_state": {"method": "r²SCAN", "program": "dft", "energy_above_hull_meV_per_atom": 19, "band_gap_eV": 5.52, "magnetic_order": "none"}, "notes_on_the_results": {"notes": ["Spin–orbit coupling doesn't change the gap in r²SCAN on this structure, and so is taken not to change HSE06's.", "The remaining notes are on the crystal's structure and ground state.", "The crystal lies 19 meV per atom above another structure of this formula, a measured one (COD 4031388) in space group P6_3/m."], "on_the_method": {"known_error": "In our tests on 19 crystals other than halides to which it gave over 6 eV, HSE06 missed the measured gap, mostly an edge of absorption, by 0.65 eV on average, and was usually too narrow."}}, "run_times": {"this_property": ["HSE06 single point with band energies (28 atoms, 3×3×3 k-mesh, bands at 4 k-points): 15 s on 16 vCPUs (Intel Xeon).", "r²SCAN+SOC single point with band energies (28 atoms, 32 k-points, with a search for the band edges over many further k-points): 17 s on 16 vCPUs (Intel Xeon).", "Together these used 8.5 vCPU-minutes.", "Of these, the runs added for a study of the band edges with spin–orbit coupling (methods run: r²SCAN+SOC) used 4.5 vCPU-minutes.", "A calculation may also rest on runs that weren't added for it."]}}